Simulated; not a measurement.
{"formula": "TiVO3", "space_group": "P1", "property": "refractive index and optical absorption", "method": {"name": "r²SCAN+U by independent particles, moved to HSE06's gap, without excitons, local fields, phonons or spin–orbit coupling", "program": "dft", "known_error": "We have no test on magnets, and in our tests on 54 other crystals with direct gaps over 1.2 eV, it missed the refractive index measured below the gap by 3% on average."}, "notes": ["In a magnet one shift for all transitions is crude, and those within an ion's own shell, which colour many such crystals, are missing.", "HSE06 can hold up moments and open a false gap in a compound that is really a metal, as many with one d electron or a mixed valence are.", "The onsets share the error of HSE06's gap. In our tests on seven magnetic oxides of Ti or V, HSE06's gap was 0.9 to 2.2 eV wider than the measured one.", "Coordinates of k are in the reciprocal axes of the conventional cell.", "The remaining notes are on the crystal's structure and ground state.", "In our tests on oxides, the gap in r²SCAN with a U missed measured ones by 0.5 eV on average, and was about as often too wide as too narrow.", "r²SCAN+U can choose the wrong magnetic order, or give one to a crystal that really has none."], "caution": "The crystal's structure or ground state is in some doubt; see the notes after the results.", "values": {"refractive_index_at_long_wavelengths": 3.07, "electronic_permittivity": 9.41, "refractive_index_at_589_nm": 2.64, "refractive_index_at_589_nm_by_polarisation": {"at 21° from b": 2.65, "at 22° from a": 2.61, "at 8° from c": 2.67}, "birefringence_at_long_wavelengths": 0.136, "birefringence_at_589_nm": 0.062, "abbe_number": null, "onset_of_direct_absorption_at_1_per_μm_eV": 1.18, "onset_above_band_gap_eV": 0.06, "onset_of_direct_absorption_at_10_per_μm_eV": 1.54, "direct_absorption_at_589_nm_per_μm": 54, "efficiency_of_an_ideal_solar_cell_0.5_μm_thick_by_direct_absorption_percent": 30.6}, "structure": {"cell": {"a": 5.063, "b": 5.511, "c": 7.532, "alpha": 83.23, "beta": 90.14, "gamma": 90.21}, "sites": [["Ti", "1a", 0, 0, 0], ["Ti", "1a", -0.0011, 0.4157, 0.706], ["Ti", "1a", 0.4902, 0.5313, 0.4903], ["Ti", "1a", 0.982, 0.3983, 0.2033], ["V", "1a", 0.4932, 0.907, 0.1939], ["V", "1a", 0.4991, 0.911, 0.6928], ["V", "1a", 0.4959, 0.5231, -0.002], ["V", "1a", 0.9957, 0.0235, 0.5023], ["O", "1a", 0.1357, 0.3682, 0.941], ["O", "1a", 0.1428, 0.0708, 0.2424], ["O", "1a", 0.1863, 0.7009, 0.5995], ["O", "1a", 0.305, 0.2378, 0.5961], ["O", "1a", 0.3255, 0.8765, 0.9416], ["O", "1a", 0.3272, 0.5518, 0.2559], ["O", "1a", 0.65, 0.8569, 0.4433], ["O", "1a", 0.6662, 0.5571, 0.7426], ["O", "1a", 0.7009, 0.2146, 0.0995], ["O", "1a", 0.8179, 0.71, 0.0977], ["O", "1a", 0.8299, 0.3737, 0.4414], ["O", "1a", 0.8573, 0.0681, 0.7612]], "relaxed_in": "r²SCAN+U (U = 1.4 eV on Ti and 1 eV on V)", "starting_structure": "a calculated one from the Materials Project"}, "ground_state": {"method": "r²SCAN+U", "program": "dft", "energy_above_hull_meV_per_atom": 29, "magnetic_order": "ferrimagnetic"}, "notes_on_the_results": {"notes": ["Every transition is moved up by 0.55 eV, which makes the least direct gap 1.18 eV, as in HSE06. The band gap in HSE06 is 1.12 eV, and without phonons nothing is absorbed between the two.", "The transition across r²SCAN+U's least direct gap, at a point near k = (0.24, 0.1, −0.07), is weak: its Kane energy 2|p|²/m is 0.05 eV, as a mean over polarisations. No transition at that point up to 3.0 eV higher has a mean Kane energy of 1 eV.", "The polarisations' onsets lie close together: their spread, from where one reaches 1 per μm to where all do, is 0.02 eV.", "Up to 8 eV, the mean ε₂, smoothed, has peaks of 15 at 2.0 eV, 2.5 at 4.3 eV and 5.8 at 5.6 eV.", "Light of 589 nm lies above the direct gap, so the index there is the real part of a complex one, which we haven't tested and which can change fast with the wavelength. The mean index doesn't rise from 656 nm to 486, where it is 3.75 and 1.61, so it has no Abbe number.", "Sunlight (AM1.5G) offers 43.7 mA/cm² above the band gap of 1.12 eV, of which a film 500 nm thick on a mirror, with no reflection at its front, absorbs 40.2 by direct transitions. With only the radiative loss of a perfect absorber with that gap, a film's efficiency would be 30.6%.", "The remaining notes are on the crystal's structure and ground state.", "The crystal lies 29 meV per atom above another structure of this formula, one from the Materials Project in space group R-3.", "Its opposed V moments are equal, as in an antiferromagnet, and it counts as ferrimagnetic only because no symmetry relates their sites."]}, "run_times": {"this_property": ["HSE06 single point with band energies (20 atoms, 32 k-points, bands at 7 k-points, spin-polarised): 94 s on 16 vCPUs (AMD EPYC).", "r²SCAN+U single point with independent-particle optics, 2 runs (20 atoms, 192 k-points, spin-polarised): 2.4 min (1 k-point for the optics, 65 empty bands) and 22 min (91 empty bands) on 16 vCPUs (AMD EPYC).", "Together these used 6.8 vCPU-hours."]}}